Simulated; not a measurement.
{"material": "amorphous SiO₂/largely crystalline HfO₂ with an oxide layer of 50% Cs and 50% Gd", "family": "dipole layers between amorphous silica and largely crystalline hafnia", "design": {"dopant": "Gd", "codopant": "Cs", "share": 50}, "added_cations_1e14_per_cm2": {"Cs": 3.63, "Gd": 3.63}, "method": "Learned potentials made this structure. NEP89 quenched the two films, and PET-MAD relaxed them, and then, with every mass set to 25 u, melted the middle of the stack at 5000 K, held it at 3200 K for 4.5 ps, cooled it to 1400 K in 9 ps and then to 100 K, and relaxed it. r²SCAN in VASP at 420 eV (PAW, Γ point, dipole correction) then relaxed it for up to 12 steps, towards 0.12 eV/Å. Atoms tagged 0 stayed where the potentials put them, and those tagged 2 moved as one body. A threshold shift is the vacuum step of a blank, which is the same stack with a layer of HfO₂, less this stack's. The learned potential is poor for open 4f shells, so it melted Y in place of Gd, and only the DFT relaxation tells the two apart. There Gd is trivalent, with its 4f electrons held in the core, so their levels are left out of the gap. Our DFT code has no PAW file of Eu, Gd or Yb with 4f in the core, so VASP calculated these cells. The undoped ones are our DFT code's.", "check_against_measurements": "This method missed its check: for six elements, differences between mean shifts were 0.32 V off, where 0.25 was allowed and predicting no change gives 0.44. That supports a large change's direction, and not its size. The other quantities are unchecked. No measured shift was compared for Cs. Measured with Gd alone, in other stacks: about −0.35 V from a cap of unknown dose, though +0.11 V without the gate's silicon overlayer (Caraveo-Frescas et al., Applied Physics Letters, 2012).", "limits": "There is no silicon channel, gate metal or fixed charge, and the layer was put at the interface by hand. The potentials have no explicit long-range electrostatics. PET-MAD's energies favour large dipoles more than r²SCAN's do, so it probably exaggerates differences between layers. The slab's free faces can set its gap. The melt's height is fixed by an assumed volume for each oxide, which the added thickness mostly repeats.", "note": "This is one small glass. Its step scatters from glass to glass by 0.6 to 1.2 V, depending on the layer, so only the mean of many is a prediction. A state's shares are of its weight inside VASP's PAW spheres, and another division would give other shares.", "zero_of_the_shifts": "The blank only adds HfO₂ to HfO₂, which should shift nothing, yet its vacuum step lies 0.26 ± 0.05 V from that of the stack with no layer, for an unknown cause. So the zero of these shifts is unsure by about that much, and those from the blank were mostly more negative than the measured ones.", "threshold_shift_of_all_cells_V": {"mean": -1.103, "standard_error": 0.09, "cells": 126, "mean_from_the_stack_with_no_layer": -0.842}, "r2SCAN": {"vacuum_step_hafnia_less_silica_eV": -0.95, "slab_gap_eV": 3.656, "highest_filled_state_shares": {"O": 0.89, "Si": 0.0, "Hf": 0.07, "Cs": 0.0, "Gd": 0.04}, "lowest_empty_state_shares": {"O": 0.14, "Si": 0.0, "Hf": 0.86, "Cs": 0.0, "Gd": 0.0}, "threshold_shift_V": 0.153, "largest_force_left_eV_per_angstrom": 0.165, "dopants": {"Cs": {"effective_coordination_number": 4.25, "oxygen_bond_angstrom": 2.995, "share_of_its_oxygens_on_Si": 0.5, "share_of_its_oxygens_on_Hf": 0.42}, "Gd": {"effective_coordination_number": 5.14, "oxygen_bond_angstrom": 2.277, "share_of_its_oxygens_on_Si": 0.17, "share_of_its_oxygens_on_Hf": 0.78}}, "Si_O_Si_bridges": 46, "oxygens_on_one_Si": 4, "O_O_bonds": 0}, "structure_from_the_learned_potentials": {"cell_angstrom": [10.5, 10.5, 30.0], "elements": "O Si O O Si O O O Si O O O Si Si O O Si O O Si Si Si O O O O O O O Si Si O O Si O Si Si O Si O O O O O O O Si O O Si O Si O Si O Si O O O Si O O O Si O O Si Si O O O O O O Hf O O Hf O Hf O Hf O O Hf O O O O O O Hf O O Hf Hf O O Hf O Hf O O O O O O Hf Hf Hf O Hf O Hf Hf O Hf O O O O Hf O O O Hf Hf O O Hf O O O Hf O O Hf O O O Hf O O O O Cs Gd Gd Gd O O O O Gd Cs O Cs Cs O O", "tags": "1110100111100111100000000110110111001101000010001111101001101001000010112221222212112121221121211111221121111122211211221122122112221211122212211111111111111111", "positions_angstrom": [[0.014, 8.351, 12.241], [9.512, 10.305, 14.118], [5.998, 6.179, 9.24], [5.727, 4.44, 7.438], [4.944, 8.642, 11.561], [9.86, 3.636, 6.038], [4.069, 10.345, 7.776], [8.155, 7.823, 10.841], [0.7, 1.686, 12.098], [6.835, 3.835, 9.801], [5.367, 7.675, 12.702], [3.89, 1.062, 5.434], [5.192, 7.603, 6.222], [6.066, 0.912, 10.918], [0.826, 4.685, 10.03], [3.237, 5.722, 9.232], [1.629, 5.984, 9.412], [2.062, 2.992, 5.786], [9.553, 6.292, 6.196], [6.739, 4.906, 8.595], [4.602, 10.347, 6.231], [10.162, 10.208, 6.664], [0.714, 2.523, 7.974], [4.682, 3.587, 5.35], [3.867, 2.398, 7.692], [8.479, 9.507, 13.075], [2.207, 1.206, 12.419], [0.279, 1.008, 5.866], [8.868, 2.269, 9.127], [8.543, 8.702, 9.467], [3.622, 2.554, 6.073], [1.557, 7.058, 10.645], [4.814, 1.476, 11.844], [9.087, 8.864, 11.739], [6.201, 0.14, 6.399], [4.479, 6.776, 9.066], [1.007, 7.087, 12.21], [0.425, 1.513, 10.501], [4.22, 1.172, 8.718], [3.156, 0.993, 9.936], [7.399, 4.626, 5.462], [4.439, 8.884, 5.524], [8.222, 4.952, 7.909], [5.248, 6.187, 5.427], [5.691, 1.276, 9.372], [1.017, 6.368, 7.903], [5.783, 4.693, 5.845], [9.318, 7.638, 8.531], [0.005, 5.769, 12.311], [0.022, 4.423, 11.436], [3.639, 9.624, 11.89], [3.41, 0.661, 11.517], [10.183, 0.979, 13.136], [8.778, 4.847, 6.362], [6.112, 9.82, 11.164], [7.301, 9.563, 6.901], [8.658, 9.953, 6.123], [0.734, 3.295, 12.369], [1.978, 7.113, 13.466], [10.303, 7.266, 7.287], [7.397, 1.756, 11.289], [10.142, 0.188, 8.218], [4.367, 7.405, 7.592], [8.046, 2.926, 10.344], [7.586, 9.566, 8.504], [0.325, 8.695, 6.633], [10.347, 1.604, 8.985], [0.586, 2.57, 6.358], [9.015, 3.884, 11.213], [6.732, 8.081, 6.499], [9.311, 9.811, 10.423], [4.439, 7.941, 10.163], [8.788, 9.536, 22.636], [5.289, 6.813, 22.835], [1.79, 8.287, 24.221], [7.083, 8.127, 20.606], [3.531, 1.891, 24.645], [0.036, 0.45, 23.115], [5.282, 4.283, 22.638], [0.036, 5.699, 23.122], [8.833, 8.074, 18.776], [5.291, 8.286, 24.225], [3.556, 5.56, 20.884], [0.069, 5.55, 20.954], [7.037, 0.449, 23.122], [3.603, 10.36, 20.921], [7.035, 1.888, 24.65], [3.461, 3.014, 20.651], [0.039, 9.582, 24.588], [1.787, 6.812, 22.833], [8.598, 2.684, 19.365], [8.956, 4.299, 20.512], [1.786, 1.563, 22.829], [1.684, 0.178, 19.029], [8.783, 3.035, 24.226], [1.684, 9.466, 20.547], [5.271, 5.203, 18.684], [0.051, 3.022, 20.833], [7.119, 1.368, 18.91], [6.94, 2.156, 17.14], [1.783, 3.034, 24.222], [7.042, 9.582, 24.598], [1.646, 5.425, 18.826], [5.466, 10.443, 18.698], [3.539, 7.143, 24.645], [6.742, 7.493, 17.197], [10.373, 1.154, 17.319], [5.6, 3.664, 17.139], [0.05, 1.544, 19.228], [3.431, 6.446, 18.838], [0.036, 1.888, 24.646], [3.537, 5.699, 23.12], [8.788, 6.813, 22.834], [5.126, 4.217, 20.557], [1.717, 4.093, 20.44], [8.786, 1.566, 22.833], [0.162, 6.945, 19.026], [0.516, 7.879, 17.271], [3.541, 9.585, 24.596], [0.04, 7.14, 24.649], [10.492, 8.227, 20.627], [8.778, 9.308, 20.5], [5.294, 9.533, 22.64], [5.287, 1.562, 22.836], [8.881, 5.572, 18.894], [8.79, 8.286, 24.223], [7.036, 5.698, 23.123], [7.023, 5.196, 20.885], [4.922, 7.85, 19.31], [3.536, 0.449, 23.119], [7.027, 4.331, 24.599], [1.793, 9.534, 22.635], [4.022, 2.595, 17.107], [5.283, 3.037, 24.224], [7.012, 0.236, 20.945], [10.465, 0.233, 20.979], [5.421, 9.431, 20.5], [8.778, 4.285, 22.641], [7.041, 7.139, 24.65], [1.784, 4.284, 22.639], [7.187, 6.837, 18.97], [0.029, 4.331, 24.596], [3.532, 4.334, 24.596], [5.706, 2.642, 19.514], [3.47, 7.055, 16.977], [9.44, 3.231, 15.771], [9.62, 9.708, 16.986], [4.942, 8.711, 17.152], [2.006, 8.185, 15.487], [3.611, 9.498, 15.744], [8.537, 0.276, 15.293], [5.925, 4.352, 15.423], [2.183, 7.846, 19.541], [3.458, 1.59, 18.924], [7.454, 6.662, 14.31], [0.135, 9.407, 14.88], [4.102, 4.963, 13.153], [5.616, 0.949, 14.683], [8.729, 0.075, 18.938], [1.596, 2.781, 18.885]]}, "structure_after_r2SCAN": {"cell_angstrom": [10.5, 10.5, 30.0], "elements": "O Si O O Si O O O Si O O O Si Si O O Si O O Si Si Si O O O O O O O Si Si O O Si O Si Si O Si O O O O O O O Si O O Si O Si O Si O Si O O O Si O O O Si O O Si Si O O O O O O Hf O O Hf O Hf O Hf O O Hf O O O O O O Hf O O Hf Hf O O Hf O Hf O O O O O O Hf Hf Hf O Hf O Hf Hf O Hf O O O O Hf O O O Hf Hf O O Hf O O O Hf O O Hf O O O Hf O O O O Cs Gd Gd Gd O O O O Gd Cs O Cs Cs O O", "tags": "1110100111100111100000000110110111001101000010001111101001101001000010112221222212112121221121211111221121111122211211221122122112221211122212211111111111111111", "positions_angstrom": [[-0.042, 8.365, 12.261], [9.452, 10.526, 14.028], [6.005, 6.191, 9.216], [5.727, 4.44, 7.438], [4.948, 8.669, 11.547], [9.86, 3.636, 6.038], [4.069, 10.345, 7.776], [8.136, 7.872, 10.845], [0.731, 1.762, 12.053], [6.856, 3.86, 9.818], [5.377, 7.732, 12.712], [3.89, 1.062, 5.434], [5.192, 7.603, 6.222], [6.06, 0.933, 10.913], [0.81, 4.724, 9.995], [3.234, 5.73, 9.233], [1.63, 6.015, 9.403], [2.062, 2.992, 5.786], [9.553, 6.292, 6.196], [6.739, 4.906, 8.595], [4.602, 10.347, 6.231], [10.162, 10.208, 6.664], [0.714, 2.523, 7.974], [4.682, 3.587, 5.35], [3.867, 2.398, 7.692], [8.457, 9.657, 13.015], [2.186, 1.182, 12.416], [0.279, 1.008, 5.866], [8.869, 2.268, 9.143], [8.554, 8.714, 9.462], [3.622, 2.554, 6.073], [1.526, 7.116, 10.604], [4.802, 1.486, 11.832], [9.069, 8.928, 11.731], [6.201, 0.14, 6.399], [4.479, 6.776, 9.066], [1.009, 7.151, 12.181], [0.466, 1.542, 10.47], [4.22, 1.172, 8.718], [3.152, 1.004, 9.928], [7.399, 4.626, 5.462], [4.439, 8.884, 5.524], [8.222, 4.952, 7.909], [5.248, 6.187, 5.427], [5.692, 1.303, 9.364], [1.017, 6.368, 7.903], [5.783, 4.693, 5.845], [9.318, 7.638, 8.531], [0.043, 5.806, 12.303], [0.051, 4.469, 11.416], [3.623, 9.625, 11.849], [3.401, 0.668, 11.511], [10.093, 1.18, 13.023], [8.778, 4.847, 6.362], [6.104, 9.839, 11.126], [7.301, 9.563, 6.901], [8.658, 9.953, 6.123], [0.849, 3.366, 12.3], [2.017, 7.251, 13.397], [10.303, 7.266, 7.287], [7.386, 1.782, 11.3], [10.142, 0.188, 8.218], [4.367, 7.405, 7.592], [8.061, 2.94, 10.362], [7.586, 9.566, 8.504], [0.325, 8.695, 6.633], [10.347, 1.604, 8.985], [0.586, 2.57, 6.358], [9.05, 3.884, 11.232], [6.732, 8.081, 6.499], [9.338, 9.833, 10.396], [4.452, 7.935, 10.165], [8.824, 10.112, 22.451], [5.325, 7.389, 22.651], [1.826, 8.863, 24.036], [7.125, 8.721, 20.452], [3.567, 2.467, 24.46], [0.072, 1.026, 22.93], [5.318, 4.859, 22.454], [0.072, 6.275, 22.937], [8.897, 8.611, 18.67], [5.327, 8.862, 24.041], [3.604, 6.107, 20.735], [0.102, 6.116, 20.791], [7.073, 1.025, 22.938], [3.63, 10.93, 20.722], [7.071, 2.464, 24.465], [3.504, 3.579, 20.463], [0.075, 10.158, 24.404], [1.823, 7.388, 22.648], [8.609, 3.228, 19.255], [8.995, 4.851, 20.352], [1.821, 2.139, 22.644], [1.645, 0.703, 18.819], [8.819, 3.611, 24.041], [1.711, 10.042, 20.374], [5.28, 5.744, 18.549], [0.085, 3.598, 20.66], [7.161, 1.911, 18.764], [6.997, 2.694, 17.0], [1.819, 3.61, 24.038], [7.078, 10.158, 24.414], [1.709, 5.981, 18.708], [5.54, 10.978, 18.524], [3.574, 7.719, 24.46], [6.821, 7.94, 17.086], [10.347, 1.749, 17.145], [5.672, 4.215, 17.038], [0.06, 2.126, 19.046], [3.477, 7.01, 18.731], [0.071, 2.464, 24.461], [3.573, 6.275, 22.935], [8.824, 7.389, 22.65], [5.165, 4.766, 20.394], [1.761, 4.642, 20.276], [8.822, 2.142, 22.648], [0.215, 7.471, 18.94], [0.608, 8.335, 17.181], [3.577, 10.161, 24.412], [0.076, 7.716, 24.465], [10.541, 8.812, 20.486], [8.823, 9.878, 20.352], [5.33, 10.109, 22.455], [5.323, 2.138, 22.651], [8.933, 6.111, 18.749], [8.826, 8.862, 24.038], [7.072, 6.274, 22.939], [7.06, 5.791, 20.697], [4.962, 8.402, 19.181], [3.572, 1.025, 22.934], [7.062, 4.907, 24.415], [1.829, 10.11, 22.451], [4.09, 3.172, 16.931], [5.319, 3.613, 24.04], [7.044, 0.81, 20.777], [10.5, 0.818, 20.812], [5.462, 9.999, 20.33], [8.813, 4.861, 22.457], [7.076, 7.715, 24.466], [1.819, 4.86, 22.454], [7.26, 7.375, 18.876], [0.064, 4.907, 24.411], [3.568, 4.91, 24.412], [5.763, 3.206, 19.344], [3.548, 7.533, 16.854], [9.372, 3.568, 15.354], [9.729, 10.191, 16.908], [5.024, 9.205, 16.971], [2.07, 8.527, 15.337], [3.634, 9.936, 15.544], [8.492, 0.543, 15.197], [6.021, 4.841, 15.312], [2.236, 8.403, 19.429], [3.487, 2.117, 18.735], [7.574, 6.984, 14.301], [0.136, 9.713, 14.769], [4.137, 5.123, 13.12], [5.64, 1.493, 14.652], [8.764, 0.635, 18.792], [1.623, 3.331, 18.733]]}, "run_times": ["melt and quench of 2 cells with the learned potential PET-MAD, 64 runs (160 atoms): 2,176 to 5,678 s each on 4 vCPUs (AMD EPYC, Intel Xeon).", "r²SCAN relaxation in VASP, 126 runs (160 atoms): 1,190 to 7,216 s each on 16 vCPUs (AMD EPYC, Intel Xeon).", "HSE06 single point in VASP, 4 runs (160 atoms): 1,273 to 1,780 s each on 16 vCPUs (AMD EPYC, Intel Xeon)."]}